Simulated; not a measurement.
{"formula": "Sr3CaIr2O9", "space_group": "P2_1/c", "property": "band gap", "method": {"name": "HSE06, without phonons or spin–orbit coupling", "program": "dft", "known_error": "In our one test on a magnet of a 4d or 5d metal HSE06's gap was about 2 eV wider than the measured one, and in 44 magnetic insulators of 3d metals it missed by 0.7 eV on average."}, "notes": ["The least direct gap is taken within one spin.", "HSE06's band edges were sought on its k-mesh, at points where the ground state's bands lie at or near their edges, and where its own levels pointed to a narrower gap. So a place that symmetry doesn't fix is usually taken from those bands, and is only rough.", "HSE06 with spin–orbit coupling isn't set up here for magnets.", "Spin–orbit coupling, which is left out, may change this gap.", "An atomic sphere holds only a third to three quarters of a 4d or 5d ion's spin.", "Coordinates of k are in the reciprocal axes of the conventional cell.", "The remaining notes are on the crystal's structure and ground state.", "Without a U, r²SCAN can turn an insulating oxide or halide with moments into a metal.", "The magnetic orders were compared without spin–orbit coupling, which is strong on Ir, and can change which is lowest.", "r²SCAN can give a metal moments that are too large, or that the real one lacks, and can choose the wrong order."], "caution": "Some of these results are doubtful; see the notes after them.", "values": {"band_gap_eV": 0.54, "gap_type": "indirect", "valence_top_at": "zone-boundary point k = (0, 0.5, 0.5)", "conduction_bottom_at": "near k = (0.33, 0, 0.39)", "least_direct_gap_eV": 0.76, "least_direct_gap_at": "zone-boundary point k = (0.5, 0, 0.5)", "band_gap_with_spin_orbit_eV": null, "sizes_of_the_largest_moments_within_atomic_spheres_μB": {"Ir": 0.89, "O": 0.19}}, "structure": {"cell": {"a": 13.998, "b": 5.72, "c": 9.877, "beta": 89.95}, "sites": [["Sr", "4e", 0.0789, 0.034, 0.6686], ["Sr", "4e", 0.2521, 0.5342, 0.496], ["Sr", "4e", 0.4168, 0.0318, 0.3339], ["Ca", "2a", 0, 0, 0], ["Ca", "2b", 0.5, 0, 0], ["Ir", "4e", 0.1717, 0.5013, 0.8315], ["Ir", "4e", 0.3276, 0.0024, 0.665], ["O", "4e", 0.0712, 0.1971, 0.3986], ["O", "4e", 0.0947, 0.7308, 0.3744], ["O", "4e", 0.1147, 0.0125, 0.1559], ["O", "4e", 0.2255, 0.512, 0.0221], ["O", "4e", 0.2497, 0.2158, 0.7852], ["O", "4e", 0.2749, 0.7148, 0.7605], ["O", "4e", 0.3832, 0.2321, 0.0774], ["O", "4e", 0.4056, 0.6983, 0.0548], ["O", "4e", 0.4272, 0.0117, 0.799]], "relaxed_in": "r²SCAN", "starting_structure": "a measured one from the Crystallography Open Database"}, "ground_state": {"method": "r²SCAN", "program": "dft", "energy_above_hull_meV_per_atom": 6, "band_gap_eV": 0.0, "band_gap_with_spin_orbit_eV": 0.0, "magnetic_order": "ferromagnetic", "kind_of_order_is_decided_in_this_method": false}, "notes_on_the_results": {"notes": ["Both edges belong to the minority spin.", "HSE06 can hold up moments and open a false gap in a compound of a 4d or 5d metal that is really a metal, as many ruthenates and molybdates are.", "The structure was relaxed as a metal's, since r²SCAN leaves it no gap.", "The remaining notes are on the crystal's structure and ground state.", "The magnetic order is undecided, since the lowest states are too close to rank with confidence.", "By the formula's charges, its Ir has four 5d electrons, and in an octahedron spin–orbit coupling usually leaves such an ion with no moment (J = 0). So the real crystal may well have no moments on Ir, and no order of them. In our tests K₂OsBr₆ and Ba₂YIrO₆ kept their moments even with the coupling, though both are really non-magnetic (Warzanowski et al., doi:10.1103/PhysRevB.108.125120, 2023; and Hammerath et al., arXiv:1707.06027, 2017)."]}, "run_times": {"this_property": ["HSE06 single point with band energies, 2 runs (60 atoms, 8 k-points, spin-polarised): 3.9 min (bands at 5 k-points) and 6.6 min (bands at 12 k-points) on 32 vCPUs (AMD EPYC).", "PBEsol+U single point, 6 runs (60 atoms, 4 k-points, spin-polarised): 38 to 64 s each on 4 vCPUs (AMD EPYC), summing to 5.2 min.", "PBEsol+U search for the lowest filling of the orbitals (60 atoms, 4 k-points, spin-polarised, light settings): 20 min on 16 vCPUs (AMD EPYC).", "HSE06 single point with band energies (60 atoms, 8 k-points, bands at 12 k-points, spin-polarised): 36 min on 32 vCPUs (AMD EPYC).", "Together these used 31 vCPU-hours."]}}